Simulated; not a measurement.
{"formula": "Ca2Fe9O13", "space_group": "C2/m", "property": "band gap", "method": {"name": "HSE06, without phonons or spin–orbit coupling", "program": "dft", "known_error": "In our tests HSE06 left no gap in two magnets that are measured to have one of about 1 eV or more."}, "notes": ["The calculation keeps the crystal's symmetry, so it could miss a gap that needs orbitals or charges to order, or atoms to pair.", "The remaining notes are on the crystal's structure and ground state.", "r²SCAN+U can choose the wrong magnetic order, or give one to a crystal that really has none."], "caution": "The crystal's structure or ground state is in some doubt; see the notes after the results.", "structure": {"cell": {"a": 10.231, "b": 3.026, "c": 16.728, "beta": 98.71}, "sites": [["Ca", "4i", 0.2765, 0, 0.2719], ["Fe", "2a", 0, 0, 0], ["Fe", "4i", 0.1488, 0, 0.5391], ["Fe", "4i", 0.2569, 0, 0.9176], ["Fe", "4i", 0.4431, 0, 0.6221], ["Fe", "4i", 0.5011, 0, 0.8313], ["O", "2d", 0, 0.5, 0.5], ["O", "4i", 0.0797, 0, 0.6434], ["O", "4i", 0.1012, 0, 0.1131], ["O", "4i", 0.1355, 0, 0.8171], ["O", "4i", 0.1901, 0, 0.4219], ["O", "4i", 0.3774, 0, 0.0294], ["O", "4i", 0.392, 0, 0.7275]], "relaxed_in": "r²SCAN+U (U = 2.5 eV on Fe)", "starting_structure": "a calculated one from the Materials Project"}, "values": {"band_gap_eV": 0.0, "sizes_of_the_largest_moments_within_atomic_spheres_μB": {"Fe": 4.0, "O": 0.16}}, "ground_state": {"method": "r²SCAN+U", "program": "dft", "energy_above_hull_meV_per_atom": 27, "band_gap_eV": 0.0, "magnetic_order": "antiferromagnetic", "kind_of_order_is_decided_in_this_method": false}, "notes_on_the_results": {"notes": ["The remaining notes are on the crystal's structure and ground state.", "Started from a learned potential's guess instead, DFT relaxes the crystal into another form, with space group C2/m and 10.59 Å³ per atom, which is 8 meV per atom lower.", "Another structure of this formula, one from the Materials Project in space group C2/m too, with much the same sites, lies 8 meV per atom below the crystal.", "The lowest calculated mixture of competing phases rests on the fitted energy of Fe, with which that metal's compounds are usually off by 0.1 eV for each of its atoms, and seldom by over 0.3. Alloys and other metal-rich compounds of Fe are left out in r²SCAN+U, and one of them might lower the mixture.", "The magnetic order is undecided, since the lowest states are too close to rank with confidence.", "The gap depends on the order: in r²SCAN+U and on the same k-points, another state, with a net moment of 6.0 μB per formula unit, has a gap of 0.24 eV.", "The crystal comes out as a metal with its U, which suits insulators: a U favours moments, and an order of charges or orbitals that would open a gap can be missed."]}, "run_times": {"this_property": ["HSE06 single point with band energies, 2 runs (48 atoms, 20 k-points, bands at 7 k-points, spin-polarised): 23 to 44 min each on 32 vCPUs (AMD EPYC).", "PBEsol+U single point, 2 runs (48 atoms, 15 k-points, spin-polarised): 41 to 54 s each on 4 vCPUs (AMD EPYC).", "PBEsol+U search for the lowest filling of the orbitals (48 atoms, 15 k-points, spin-polarised, light settings): 9.1 min on 16 vCPUs (AMD EPYC).", "HSE06 single point with band energies, with its SCF unconverged (48 atoms, 20 k-points, bands at 7 k-points, spin-polarised): 6.9 min on 32 vCPUs (AMD EPYC).", "Together these used 42 vCPU-hours."]}}